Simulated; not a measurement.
{"formula": "InVCl2F", "space_group": "P4/mmm", "property": "magnetic ground state among collinear orders", "method": {"name": "r²SCAN+U (U = 1 eV on V)", "program": "dft", "known_error": "On oxides and halides with a U in our tests, it told rightly whether a magnet has a net moment or is an antiferromagnet in 158 of 184, missed measured ordered moments by 0.3 μB on average, and gave an order to 10 of 11 that really have none. Its competing phases and elements may have used any of our builds. Put on one zero, their energies agreed within 0.13 meV per atom in nine of ten, but about one magnetic run in fifty ended in another state."}, "notes": ["The moments are spins alone, and a site's is that within a sphere whose radius is about 0.4 of its atom's shortest bond.", "In our tests on five chlorides and bromides, the gap in r²SCAN with a U was up to 1.5 eV too narrow. We have tested no fluoride, whose gap may be several eV too narrow."], "caution": "Some of these results are doubtful; see the notes after them.", "values": {"magnetic_order": "antiferromagnetic", "kind_of_order_is_decided_in_this_method": true, "net_moment_μB_per_formula_unit": 0.0, "site_moments_μB": {"V": [2.2, -2.2]}, "list_of_orders": [{"order": "the ground state's order (spins opposed in all of the V–V pairs at 4.09 Å and all at 5.09 Å)", "energy_meV_per_magnetic_atom": -36}, {"order": "spins opposed in all of the V–V pairs at 4.09 Å and half at 5.09 Å", "energy_meV_per_magnetic_atom": -25}, {"order": "spins opposed in none of the V–V pairs at 4.09 Å and all at 5.09 Å", "energy_meV_per_magnetic_atom": -21}, {"order": "spins opposed in all of the V–V pairs at 4.09 Å and none at 5.09 Å", "energy_meV_per_magnetic_atom": -14.1}, {"order": "parallel spins", "energy_meV_per_magnetic_atom": 0}]}, "structure": {"cell": {"a": 5.083, "c": 4.082}, "sites": [["In", "1a", 0, 0, 0], ["V", "1d", 0.5, 0.5, 0.5], ["Cl", "2e", 0, 0.5, 0.5], ["F", "1c", 0.5, 0.5, 0]], "relaxed_in": "r²SCAN+U (U = 1 eV on V)", "starting_structure": "a calculated one from the Alexandria database"}, "ground_state": {"method": "r²SCAN+U", "program": "dft", "energy_above_hull_meV_per_atom": 66}, "notes_on_the_results": {"notes": ["By their coarse meshes of k-points, the list's energies can be several meV off.", "Spins are opposed in all of the V–V pairs at 4.08 Å and in all at 5.08 Å. The spins form alternating (111) layers, 2.7 Å apart. The pairs that Cl or F bridges at over 140° are V–F–V at 4.08 Å (180°), all opposed; and V–Cl–V at 5.08 Å (180°), all opposed.", "This is the lowest state found from seven collinear starts. The list's distances and energies, per V, are from rougher runs with fewer k-points, on the structure relaxed from parallel spins. With the two compared states relaxed and with the full k-points, this state lies 36 meV per V below parallel spins. The list leaves out further states, from −11.2 up."]}}